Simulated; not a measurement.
{"formula": "Sr3Fe2OsO9", "space_group": "P-3m1", "property": "altermagnetism and spin splitting", "method": {"name": "r²SCAN+U (U = 2.5 eV on Fe)", "program": "dft", "known_error": "Its classing of a given order agreed with a second analysis for all 137 antiferromagnets in our tests, so it is as sure as the calculated order and structure."}, "notes": ["In the calculated order, spins are opposed in all of the Fe–Fe pairs at 3.84 Å and in all of the Fe–Os pairs at 3.99 Å. The real crystal's pattern can be another.", "The values leave out spin–orbit coupling.", "The remaining notes are on the crystal's structure and ground state.", "The magnetic orders were compared without spin–orbit coupling, which is strong on Os, and can change which is lowest.", "r²SCAN+U can choose the wrong magnetic order, or give one to a crystal that really has none."], "caution": "The crystal's structure or ground state is in some doubt; see the notes after the results.", "values": {"is_altermagnet": false, "largest_spin_moment_within_a_sphere_μB": 3.84}, "structure": {"cell": {"a": 5.562, "c": 6.844}, "sites": [["Sr", "1a", 0, 0, 0], ["Sr", "2d", "1/3", "2/3", 0.3201], ["Fe", "2d", "1/3", "2/3", 0.8459], ["Os", "1b", 0, 0, 0.5], ["O", "3e", 0.5, 0, 0], ["O", "6i", 0.1627, 0.8373, 0.6599]], "relaxed_in": "r²SCAN+U (U = 2.5 eV on Fe)", "starting_structure": "a calculated one from the Alexandria database"}, "ground_state": {"method": "r²SCAN+U", "program": "dft", "energy_above_hull_meV_per_atom": 0, "magnetic_order": "antiferromagnetic"}, "notes_on_the_results": {"notes": ["It isn't an altermagnet, since a translation takes one spin's atoms to the other's, which makes the two spins' bands the same at every k-point. None of the orders that were searched is one.", "The remaining notes are on the crystal's structure and ground state.", "The Os ions lie on a symmetry axis and, by a rough count from the net moment, may have their d level partly filled. Uniform strains that split it led to no clearly lower state, but no run started from a Jahn–Teller distortion that alternates from ion to ion. So r²SCAN+U could have missed a gap that needs such a distortion, or an order of the orbitals or charges.", "The ground state's Fermi level lies about 0.6 eV above a gap of about 0.4 eV, with 4 electrons between them for every 30 atoms, and about 0.2 eV below a gap of about 0.6 eV, with 2 holes between them for every 30 atoms.", "The crystal comes out as a metal with its U, which suits insulators: a U favours moments, and an order of charges or orbitals that would open a gap can be missed."]}}